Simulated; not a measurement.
{"formula": "Tl2ScPaTe4", "space_group": "P2/m", "property": "relaxed structure and formation energy", "method": {"name": "r²SCAN+rVV10", "program": "dft", "known_error": "On compounds of Pa to Cm in our tests, with or without rVV10, it missed over 50 measured formation enthalpies by 0.07 to 0.08 eV per atom and 147 volumes by 2.2% on average. Its competing phases and elements may have used any of our builds. Put on one zero, their energies agreed within 0.13 meV per atom in nine of ten, but about one magnetic run in fifty ended in another state."}, "notes": ["A learned potential took the relaxation's first steps, and DFT finished it. No distortion of lower symmetry was looked for, except any that an order of spins or orbitals brings, so the crystal may be unstable against one.", "The values with spin–orbit coupling rest on a further run, with no atom moved and the spins started along c. All the others leave it out. With Pa to Cm we haven't tested the coupling's effect on the formation energy against measurement, and it can differ much between functionals and between programs.", "The hull is built from a list of measured and predicted phases of these elements, in the same method. Most of those were relaxed by a learned potential and then loosely by DFT, which in a few left the potential's cell as it was.", "In our tests the cohesive energies of 22 transition metals missed by 0.4 eV per atom on average, and a compound carries its elements' errors in proportion.", "In our tests the cohesive energies of Th to Cm missed by up to 1 eV per atom.", "Without spin–orbit coupling, which lowers free atoms of Tl, Pb, Bi and Po, the cohesive energy is too high.", "The states at the Fermi level are averaged over about 0.1 eV.", "A label such as Tl1 counts that element's sites, in the structure's order.", "Our list of phases has no other structure of this formula, so none was compared.", "Few compounds of Pa have been made, so a missing competing phase is likelier than usual.", "A partly filled 5f shell has several states in r²SCAN, and a calculation can end in one that is up to 0.1 eV per atom above the lowest, with another gap and another ranking of the magnetic orders. In our tests, r²SCAN's volumes for metals with moments on uranium, plutonium or americium ran from 6% too small to 15% too large.", "Protactinium has no stable isotope, so this crystal is radioactive.", "DFT can miss strong correlation in the 5f bands of protactinium, so the real states at the Fermi level may be quite different.", "r²SCAN+rVV10 can give a metal moments that are too large, or that the real one lacks, and can choose the wrong order."], "caution": "Some of these results are doubtful; see the notes after them.", "structure": {"cell": {"a": 7.498, "b": 4.241, "c": 8.586, "beta": 106.02}, "sites": [["Tl", "1a", 0, 0, 0], ["Tl", "1e", 0.5, 0.5, 0], ["Sc", "1f", 0, 0.5, 0.5], ["Pa", "1g", 0.5, 0, 0.5], ["Te", "2m", 0.2233, 0, 0.7085], ["Te", "2n", 0.2475, 0.5, 0.2807]], "relaxed_in": "r²SCAN+rVV10", "before_relaxation": {"source": "a calculated one from the Alexandria database", "space_group": "P2/m", "cell": {"a": 7.462, "b": 4.274, "c": 8.721, "beta": 106.06}, "sites": [["Tl", "1a", 0, 0, 0], ["Tl", "1e", 0.5, 0.5, 0], ["Sc", "1f", 0, 0.5, 0.5], ["Pa", "1g", 0.5, 0, 0.5], ["Te", "2m", 0.225, 0, 0.7066], ["Te", "2n", 0.251, 0.5, 0.2842]]}}, "values": {"formation_energy_eV_per_atom": -0.897, "energy_above_hull_meV_per_atom": 37, "cohesive_energy_eV_per_atom": 4.12, "band_gap_eV": 0.0, "states_at_fermi_level_per_eV_per_atom": 0.33, "unenhanced_sommerfeld_coefficient_mJ_per_K2_per_mol_of_atoms": 0.79, "density_g_per_cm3": 7.56, "volume_Å3_per_atom": 32.81, "magnetic_order": "ferromagnetic", "kind_of_order_is_decided_in_this_method": false, "net_moment_μB_per_formula_unit": 2.0, "formation_energy_with_spin_orbit_eV_per_atom": -0.859, "band_gap_with_spin_orbit_eV": 0.0, "states_at_fermi_level_with_spin_orbit_per_eV_per_atom": 0.45, "dimensions_of_bonding": 3, "is_polar": false, "nearest_neighbours_Å": {"Sc–Te": 2.98, "Pa–Te": 3.09, "Tl–Te": 3.36}, "neighbours": {"Tl1": "6 Te (4 at 3.36 and 2 at 3.37 Å) [TlTe₆ octahedron, angles 76 to 104°]", "Tl2": "6 Te (2 at 3.45 and 4 at 3.49 Å) [TlTe₆ octahedron, angles 75 to 105°]", "Sc": "6 Te (4 at 2.98 and 2 at 2.99 Å) [ScTe₆ octahedron]", "Pa": "6 Te (2 at 3.09 and 4 at 3.11 Å) [PaTe₆ octahedron, angles 86 to 94°]", "Te1": "2 Sc at 2.98 Å, 1 Pa at 3.09 Å and 3 Tl (1 at 3.37 and 2 at 3.49 Å)", "Te2": "1 Sc at 2.99 Å, 2 Pa at 3.11 Å and 3 Tl (2 at 3.36 and 1 at 3.45 Å)"}, "lowest_mixture_of_other_formulas": [{"formula": "TlScTe2", "space_group": "R-3m", "share_of_atoms": 0.5, "formation_energy_eV_per_atom": -1.079, "structure_is_from": "the Materials Project"}, {"formula": "Pa7Te12", "space_group": "P-6", "share_of_atoms": 0.216, "formation_energy_eV_per_atom": -1.039, "structure_is_by_analogy": true}, {"formula": "Tl2Pa2Te5", "space_group": "Cmce", "share_of_atoms": 0.204, "formation_energy_eV_per_atom": -0.834, "structure_is_from": "OQMD"}, {"formula": "Tl", "share_of_atoms": 0.08}], "energy_above_that_mixture_meV_per_atom": 37}, "notes_on_the_results": {"notes": ["Through its 6 Te, Tl1 shares edges with 6 Tl, 4 Sc and 2 Pa, and corners with 6 Pa. Through its 6 Te, Tl2 shares edges with 6 Tl, 2 Sc and 4 Pa, and corners with 6 Sc. Through its 6 Te, Sc shares edges with 6 Tl, 2 Sc and 4 Pa, and corners with 6 Tl. Through its 6 Te, Pa shares edges with 6 Tl, 4 Sc and 2 Pa, and corners with 6 Tl.", "The formation energy is relative to hcp Tl, hcp Sc (ferromagnetic in r²SCAN+rVV10, unlike the real metal; the moments lower that metal by about 40 meV per Sc atom), tetragonal Pa and trigonal Te.", "The moments on protactinium are the spins alone, without the orbital moment, which opposes the spin and is usually as large or larger. The real moments on protactinium, and their order, may be quite different, and in many such metals they vanish.", "The magnetic order is undecided, since the lowest states are too close to rank with confidence."]}, "run_times": {"relaxation_and_ground_state": ["The learned potential PET-MAD, first guess at the structure, which DFT may not use (8 atoms): 13 s on 4 vCPUs (AMD EPYC).", "r²SCAN+rVV10 single point, 2 runs (8 atoms): 22 s (168 k-points, light settings) and 31 s (36 k-points, spin-polarised) on 4 vCPUs (Intel Xeon).", "r²SCAN+rVV10 single point, 13 runs (spin-polarised, light settings): from 14 s (8 atoms, 200 k-points) to 35 s (16 atoms, 84 k-points) on 16 vCPUs, summing to 5.2 min.", "r²SCAN+rVV10 relaxation, 5 runs (spin-polarised): from 43 s (8 atoms, 150 k-points, 6 steps) to 85 s (32 atoms, 90 k-points, 2 steps) on 16 vCPUs (Intel Xeon), summing to 5.1 min.", "r²SCAN+rVV10 single point with band energies, 2 runs (8 atoms, 360 k-points, spin-polarised): 19 s (bands at 21 k-points) and 88 s (bands at 261 k-points) on 16 vCPUs (Intel Xeon).", "r²SCAN+rVV10 single point with density of states (8 atoms, 72 k-points, 576-point k-mesh for the density of states, spin-polarised): 21 s on 16 vCPUs (Intel Xeon).", "r²SCAN+rVV10+SOC single point with density of states (8 atoms, 72 k-points, 576-point k-mesh for the density of states): 90 s on 16 vCPUs (Intel Xeon).", "Together these used 3.8 vCPU-hours."]}}